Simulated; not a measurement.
{"formula": "Fe4O5", "space_group": "Cmcm", "property": "a calculation that gave no result", "of": {"calculation": "a swap", "settings": {"elements": "electronegative"}}, "method": {"name": "a swap, for the crystal as relaxed in r²SCAN+U (U = 2.5 eV on Fe)", "program": "dft"}, "notes": ["The remaining notes are on the crystal's structure and ground state.", "In our tests on oxides, the gap in r²SCAN with a U missed measured ones by 0.5 eV on average, and was about as often too wide as too narrow.", "r²SCAN+U can choose the wrong magnetic order, or give one to a crystal that really has none."], "caution": "Some of these results are doubtful; see the notes after them.", "structure": {"cell": {"a": 2.885, "b": 9.946, "c": 12.593}, "sites": [["Fe", "4a", 0, 0, 0], ["Fe", "4c", 0, 0.4944, 0.25], ["Fe", "8f", 0, 0.2625, 0.6156], ["O", "4c", 0, 0.8458, 0.25], ["O", "8f", 0, 0.0793, 0.1484], ["O", "8f", 0, 0.3654, 0.0358]], "relaxed_in": "r²SCAN+U (U = 2.5 eV on Fe)", "starting_structure": "a measured one from the Crystallography Open Database"}, "ground_state": {"method": "r²SCAN+U", "program": "dft", "energy_above_hull_meV_per_atom": 68, "magnetic_order": "antiferromagnetic", "kind_of_order_is_decided_in_this_method": false}, "notes_on_the_results": {"notes": ["Those differ slightly, which adds to the error of any difference between the runs, and can by itself fail a check.", "The calculation didn't finish.", "The remaining notes are on the crystal's structure and ground state.", "An atom of Fe has a shortest bond of 2.03 Å, against 2.20 in the starting structure.", "The lowest calculated mixture of competing phases rests on the fitted energy of Fe, with which that metal's compounds are usually off by 0.1 eV for each of its atoms, and seldom by over 0.3. Alloys and other metal-rich compounds of Fe are left out in r²SCAN+U, and one of them might lower the mixture.", "The magnetic order is undecided, since the lowest states are too close to rank with confidence.", "In its magnetic order, a distortion shifts atoms by up to 0.03 Å, which is averaged out in the structure that is given."]}, "run_times": {"this_calculation": ["The learned potential PET-OMat, relaxations of a supercell with an antisite pair (108 atoms, 11 defect positions): 99 s on 16 vCPUs (AMD EPYC).", "r²SCAN+U relaxation in a fixed cell, with its SCF unconverged, 4 runs (108 atoms, 12 k-points, spin-polarised): from 81 min to 2.0 h on 16 vCPUs, summing to 7.1 h.", "r²SCAN+U relaxation in a fixed cell, out of memory, 2 runs (108 atoms, 12 k-points, spin-polarised): 9 to 14 s each on 32 vCPUs (Intel Xeon).", "r²SCAN+U relaxation in a fixed cell, 9 runs (108 atoms, 12 k-points, spin-polarised): from 22 min (19 steps) to 2.5 h (61 steps) on 16 vCPUs (Intel Xeon), summing to 10 h.", "r²SCAN+U single point, 4 runs (spin-polarised): from 44 s (36 atoms, 120 k-points) to 24 min (108 atoms, 12 k-points) on 16 vCPUs (Intel Xeon), summing to 46 min.", "r²SCAN+U relaxation in a fixed cell, unfinished (108 atoms, 12 k-points, spin-polarised): 5.0 h on 16 vCPUs (Intel Xeon).", "r²SCAN+U single point, with its SCF unconverged, 4 runs (108 atoms, 12 k-points, spin-polarised): 52 to 75 min each on 16 vCPUs (Intel Xeon), summing to 4.1 h.", "r²SCAN+U single point, 4 runs (108 atoms, 12 k-points, spin-polarised): 43 to 96 min each on 32 vCPUs (Intel Xeon), summing to 4.3 h.", "r²SCAN+U single point, 2 runs (108 atoms, 12 k-points, spin-polarised): 34 to 67 min each on 16 vCPUs (Intel Xeon).", "Together these used 602 vCPU-hours."]}}